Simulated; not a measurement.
{"formula": "Cs4Na2BiSb", "space_group": "P-6m2", "property": "spin–orbit splittings at the band edges", "method": {"name": "r²SCAN with spin–orbit coupling", "program": "dft", "known_error": "In our tests on 11 semiconductors with no atom heavier than tellurium, r²SCAN's split-off energies were typically 5% under the measured ones (in Carrier and Wei, arXiv:cond-mat/0403409), while its gaps are usually too narrow, and its spin splittings have had only one test against measurement (Sakano et al., arXiv:1205.3005)."}, "notes": ["The bands, and so the gap, were made self-consistent with spin–orbit coupling, with no atom moved.", "The remaining notes are on the crystal's structure and ground state.", "The ground state's two gaps alone don't show whether spin–orbit coupling has inverted the bands.", "Without spin–orbit coupling, the gap in r²SCAN+rVV10 of a compound of Pb, Bi or Po can be far wider than the real one, as it is in PbTe and Bi₂Te₃.", "With spin–orbit coupling a gap in r²SCAN+rVV10 is usually too narrow, unless the bands are inverted, so it needn't be nearer the real one than the gap without."], "caution": "Some of these results are doubtful; see the notes after them.", "structure": {"cell": {"a": 5.81, "c": 12.424}, "sites": [["Cs", "2g", 0, 0, 0.3378], ["Cs", "2h", "1/3", "2/3", 0.1665], ["Na", "1e", "2/3", "1/3", 0], ["Na", "1f", "2/3", "1/3", 0.5], ["Bi", "1a", 0, 0, 0], ["Sb", "1d", "1/3", "2/3", 0.5]], "relaxed_in": "r²SCAN+rVV10", "starting_structure": "a calculated one from the Open Quantum Materials Database"}, "values": {"r²SCAN_gap_without_the_coupling_eV": 0.7, "r²SCAN_gap_with_the_coupling_eV": 0.34, "valence_top_at": "Γ", "conduction_bottom_at": "Γ", "valence_spin_splitting_meV": 0, "valence_spin_splitting_coefficient_α_eV_Å": "under 0.05", "conduction_spin_splitting_meV": 0, "conduction_spin_splitting_coefficient_α_eV_Å": "under 0.05"}, "ground_state": {"method": "r²SCAN+rVV10", "program": "dft", "energy_above_hull_meV_per_atom": 1, "magnetic_order": "none"}, "notes_on_the_results": {"notes": ["In so narrow a gap the coupling may have inverted the bands, which this calculation doesn't check.", "Without the coupling, neither edge is a threefold level that lies clear of the other bands, so no split-off energy is given.", "Spins at the valence edge: the band's two branches lie within 1 meV of each other. Near Γ they have no splitting that is linear in k, or one with a coefficient under 0.05 eV Å.", "Spins at the conduction edge: the band's two branches lie within 1 meV of each other. Near Γ they have no splitting that is linear in k, or one with a coefficient under 0.05 eV Å."]}, "run_times": {"this_property": ["r²SCAN single point, 2 runs (8 atoms): 12 s (32 k-points) and 19 s (147 k-points) on 4 vCPUs (Intel Xeon).", "r²SCAN single point with band energies, 2 runs (8 atoms, 81 k-points): 9 s (bands at 3 k-points) and 24 s (bands at 56 k-points) on 4 vCPUs (Intel Xeon).", "r²SCAN+SOC single point with band energies (8 atoms, 75 k-points, with a search for the band edges over many further k-points): 42 s on 16 vCPUs (Intel Xeon).", "Together these used 15 vCPU-minutes."]}}